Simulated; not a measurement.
{"formula": "CaAl2O4", "space_group": "P2_1/c", "property": "point defect", "of": {"defect": "interstitial Al"}, "method": {"name": "HSE06 supercell at one k-point, with the atoms held where r²SCAN left them after a search in PBEsol, and corrected for its size", "program": "VASP 6.6.1, with our DFT code for the band gap and the permittivities, and pydefect 0.10.1 for the correction", "known_error": "This sort of defect wasn't checked systematically, but donors' levels deeper than 0.1 eV were 0.3 eV from measured ones on average, and anion vacancies' 0.5 eV."}, "notes": ["Charges from +3 to +1 were calculated, in a supercell of 112 atoms whose images lie 11.7 Å apart. There, at one mean-value k-point, away from Γ, VASP relaxed eight defect structures with PBEsol, and then, with r²SCAN, the best at each charge that the defect held. A relaxation stops, often at its first step in the second functional, once it is predicted to gain under 4 meV more in the first or 8 meV in the second, and that gain is counted. One that runs out of steps may have up to 50 meV left. The size correction (after Kumagai and Oba) uses a static permittivity of 7.9 to 11.0 by axis.", "Only its likeliest places were calculated, so a lower one may have been missed. Only the nearest neighbours are listed, so longer bonds may be left out.", "The remaining notes are on the crystal's structure and ground state.", "The measured crystal that matches it was made under high pressure, and may be only metastable at normal pressure.", "A real form can lie above another if it is made at high pressure or temperature. DFT can also misrank two forms, as r²SCAN puts rutile above anatase, and hcp Co above bcc.", "The gap in r²SCAN is typically 20 to 30% too narrow, by our tests."], "caution": "Some of these results are doubtful; see the notes after them.", "values": {"host_band_gap_eV": 6.26, "stable_charges": null, "transition_levels": [{"charges": "+3/+1", "above_valence_band_eV": 4.62, "below_conduction_band_eV": 1.64}, {"charges": "+1/0", "above_valence_band_eV": null, "below_conduction_band_eV": null}]}, "structure": {"cell": {"a": 7.937, "b": 8.604, "c": 10.274, "beta": 94.99}, "sites": [["Ca", "4e", 0.0008, 0.2141, 0.128], ["Ca", "4e", 0.4653, 0.2413, 0.1461], ["Al", "4e", 0.1787, 0.5559, 0.1388], ["Al", "4e", 0.2255, 0.0591, 0.3682], ["Al", "4e", 0.2934, 0.6081, 0.6162], ["Al", "4e", 0.304, 0.0976, 0.8901], ["O", "4e", 0.0212, 0.5156, 0.8301], ["O", "4e", 0.151, 0.7424, 0.0726], ["O", "4e", 0.2147, 0.0654, 0.0393], ["O", "4e", 0.23, 0.2442, 0.2921], ["O", "4e", 0.2712, 0.0777, 0.5376], ["O", "4e", 0.2844, 0.5752, 0.2974], ["O", "4e", 0.3495, 0.5665, 0.7824], ["O", "4e", 0.4886, 0.6578, 0.5612]], "relaxed_in": "r²SCAN", "starting_structure": "a measured one from the Crystallography Open Database"}, "ground_state": {"method": "r²SCAN", "program": "our DFT code", "energy_above_hull_meV_per_atom": 10, "magnetic_order": "none"}, "notes_on_the_results": {"notes": ["VASP then ran HSE06 on three of the defect's structures and on the perfect cell, with the atoms held. Those are the states that were stable in r²SCAN or might become so, and the hybrid hasn't tested any other charge. The valence-band top is the perfect cell's highest level, moved by r²SCAN's step from its k-point to the true top, and the gap of 6.3 eV is HSE06's by our DFT code.", "The study in r²SCAN has these doubts. No charge more negative than +1 was calculated. The defect may rearrange again to take more carriers, so which of those are stable isn't known. The hybrid ran only on its structures, so a level beside a charge of 0 isn't settled here either.", "As the Fermi level rises through the gap, the defect's charge seems to go from +3 to +1, then 0. (+3/+1) lies 4.62 eV above the valence-band top and 1.64 eV below the conduction-band bottom. It takes more than one electron at once (negative U), and there the charge +2 lies 0.20 eV higher. (+1/0) is shallow: no supercell had that charge, and a hydrogen-like model with a calculated band mass of 0.43 free-electron masses binds it by roughly 0.068 eV. No negative state was found to be stable in the gap.", "Counting from the valence-band top, the study from r²SCAN's energies, in the same gap, has (+3/+1) at 4.65 eV; (+1/0) shallow, about 0.068 eV from the conduction-band bottom by a hydrogen-like model. Not all of that study's levels are settled.", "At a charge of +3, it has 4 O at 1.77 to 1.85 Å, and one Ca atom has moved 0.9 Å away from it. At a charge of +1, it has 3 O at 1.89 to 2.04 Å, and one Ca atom has moved 0.8 Å away from it.", "No run was made at a charge of 0, so a deeper state there isn't ruled out. No run was made at a negative charge, since the search stops where PBEsol shows no level of the defect's own for more electrons, so such a state isn't ruled out. No search was made for a distortion that traps its electron on the host's atoms, and one so light is taken to stay free.", "HSE06 often makes so wide a gap too narrow, by a few tenths of an eV or, in the widest, by over 2 eV, so levels may lie further from one edge or both than is given, and one just inside the true gap may be missed.", "The remaining notes are on the crystal's structure and ground state.", "The crystal lies 10 meV per atom above another structure of this formula, one from the Materials Project in space group P2_1/m."]}, "run_times": {"this_property": ["Our DFT code, r²SCAN single point (56 atoms, 18 k-points): 10 s on 16 vCPUs (AMD EPYC).", "Our DFT code, HSE06 single point with band energies (56 atoms, 8 k-points, bands at 2 k-points): 3.9 min on 16 vCPUs (AMD EPYC).", "Our DFT code, r²SCAN single point with band energies (56 atoms, 36 k-points, bands at 4 k-points): 15 s on 16 vCPUs (AMD EPYC).", "Our DFT code, r²SCAN DFPT Γ-point phonons, permittivity and Born charges with their ground state (56 atoms, 18 k-points, further k-points of its own for the field's response): 2.3 min on 16 vCPUs (AMD EPYC).", "pydefect, finite-size charge corrections, 14 runs: 2 to 4 s each on 4 vCPUs (AMD EPYC), summing to 36 s.", "Its runs, timed or not, include those on the perfect crystal, and the semilocal search for the defect's structures."]}}